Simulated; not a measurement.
{"film": "amorphous In–Ga–Zn oxide (In:Ga:Zn = 1:3:6)", "defect": "one H in an oxygen vacancy", "method": "Plane-wave PAW DFT in VASP 6.6.1, with the potentials In_d, Ga_d_GW, Zn, O and H, at 450 eV, in a periodic amorphous cell of about 72 metal atoms, made self-consistent at the one k-point (¼, ¼, ¼). Each run begins with a rough one in PBEsol, which in a charged cell gives a BRMIX warning, as it starts from neutral atoms. Every run is a single point at a structure that r²SCAN relaxed in our DFT code, in a cell that a learned potential had quenched. A defect's structure is a minimum from a search about one site. It needn't be the lowest there, nor its charge the stable one. The cell has one defect for about 100 O, and a uniform background cancels any charge. Its O are matched to the perfect film's by the least movement, which also names any vacant site, and a distance from the defect is from the nearest of that site and its H. r²SCAN and LAK are meta-GGAs, and HSE06 is a screened hybrid. A shift is a core electron's binding energy, as XPS sees it, less its element's mean in the perfect cell. An initial-state shift has no hole, and is that of the depth of r²SCAN's 1s level, for the metals too. A shift with the hole comes from the cost in total energy of taking an electron from one atom's O 1s, In 3d, Ga 2p or Zn 2p shell and out of the cell, while the valence electrons relax, without spin, and the atoms and the other core electrons are held. That cost less the 1s level's depth is set against its mean over eight O, or two atoms of that metal, drawn at random from the perfect cell, and the difference is added to the initial-state shift. A defect's cell is aligned with the perfect one on the levels of the half of the atoms that lie furthest from the defect. The atoms described are any hydroxyl's O, the nearest metal to any H on metal and, where electrons are trapped, the nearby metal or pair of metals whose spheres gain most s electrons in r²SCAN. Beside an H, those must also match the metals that hold the electrons in our DFT code. If that leaves no O or no metal, the most changed one is added, which is that within 4 Å whose 1s level the defect moves most, up or down. In, Ga and Zn count as bonded to O within 2.65, 2.35 and 2.5 Å, and to H within 2.45, 2.2 and 2.25, and H to O within 1.3.", "film's_making": "The film is modelled by 8 cubic, periodic and stoichiometric cells of 154 atoms, with no surface and no hydrogen of their own. A learned potential cooled each from a melt, at 10 K/ps from 1,900 to 700 K, at no pressure. r²SCAN relaxed the cells to zero pressure, though a cube keeps a shear stress of about 1 GPa, and aged them: it put a vacancy (neutral, and +2) or a proton at each O, or a hydride beside each metal atom, relaxed, undid that and relaxed again, and kept any form that was over 0.04 eV lower with no O–O or metal–metal bond. A wider search can still find lower ones. A sputtered or ALD film isn't made so, and its structure may differ.", "known_errors": "An initial-state shift can have the wrong sign beside a defect: in our first 450 or so defects, r²SCAN's hole added 0.4 to 1.0 eV at a hydroxyl, and took 0.3 to 1.0 eV from a metal with trapped electrons, 0.2 ± 0.1 from a hydride's metal and 0.1 ± 0.2 from an O beside a vacancy. Beside a charged defect that was alone, with no free carriers, the shifts would be roughly 0.2 eV higher for each positive charge and lower for each negative one, which can be 100% of them, and that isn't added. The few drawn atoms leave the zero of the shifts with a hole unsure by about 0.04 eV, or 8% of a shift of 0.5 eV. In five defects' cells, a cutoff of 600 eV or four k-points moved r²SCAN's shifts by at most 0.01 eV, or 2% of their mean size. Between gases, such shifts were within about 5% of those of PySCF with all electrons, though each metal had only two or three gases. No larger cell was tried, and no second code has repeated a film.", "lab_check": "Against hydroxyls' measured O 1s shifts in eight crystalline hydroxides and oxyhydroxides, r²SCAN's were 14% (0.16 eV) off on average, mostly too small, which passes our bar of 25%. LAK's and HSE06's were 12% off. In amorphous InGaZnO₄, ZnGa₂O₄ and ZnAl₂O₄, seven separations of O 1s from a metal's line, less the same in that metal's own oxide, were 92% (0.23 eV) off in r²SCAN, which misses that bar, though the sources themselves scatter by 0.1 to 0.3 eV. The shifts of metal–metal bonds in GaSe and InSe had the right sign and were 33% too small, but are too few for a test. No shift at a vacancy or a hydride was checked.", "series": "XPS shifts: single H atoms in oxygen vacancies in amorphous In–Ga–Zn oxide (In:Ga:Zn = 1:3:6)", "cell": {"name": "cell 2, site 127", "atoms_with_no_defect": "In7 Ga21 Zn42 O84", "side_Å": 12.38, "film's_density_g/cm³": 5.44}, "charge": "−1", "hydrogen_is": "H on metal", "metals_about_the_vacant_site_in_the_perfect_film": "GaZn3", "atoms_within_4_Å_of_the_defect_or_described_below,_by_their_numbers_in_this_cell,_xyz_in_Å": "the vacant site: -0.08 -0.23 -0.08; H 153: 0.00 0.00 0.00; Ga 27: -0.48 -0.48 1.65; Zn 38: -1.38 0.90 -0.91; Zn 43: 1.64 1.06 0.05; O 119: -2.19 -0.88 1.26; Zn 32: -1.43 -2.01 -1.45; O 109: -0.05 1.00 2.54; O 133: 2.76 -0.32 0.79; O 78: -0.57 1.07 -2.67; O 75: -2.61 -0.47 -1.61; O 130: 0.29 -2.02 2.30; O 105: -2.07 2.34 0.16; O 84: 1.03 2.91 0.52; O 152: 0.02 -2.10 -2.63; O 85: 2.10 1.78 -1.64; Zn 40: -0.68 2.70 1.73; Zn 66: 0.59 -3.35 0.78; O 89: -1.21 -3.34 -0.10; Zn 50: 1.93 -2.07 -2.20; O 137: 2.00 -3.19 -0.53; Zn 58: 0.08 -0.45 -3.75; Zn 62: -2.71 -2.85 1.11; Ga 22: -3.50 0.07 2.16; Ga 23: -3.03 1.57 3.94", "about_this_form": ["A wider search in r²SCAN has since found a lower form at this site and charge.", "Its H is bonded as at charge +1, and metals nearby trap the two further electrons. Except in Ga-rich films with no In, such forms nearly always lie over their site's form at +1 in HSE06, even with the Fermi level at the conduction edge."], "atoms": [{"line": "O 1s of atom 119", "is": "the most changed O within 4 Å", "neighbours_(and_how_many_O_each_metal_has)": "Ga at 1.80 Å (3 O), Ga at 1.85 Å (3 O), Zn at 2.03 Å (4 O)", "from_the_defect_Å": 2.58, "in_the_perfect_film": "Ga at 1.78 Å (4 O), Ga at 1.80 Å (4 O), Zn at 2.16 Å (5 O)", "moved_from_there_Å": 0.44, "initial-state_shift_in_r²SCAN_eV": 0.15, "of_which_the_change_from_the_perfect_film_eV": 0.34, "shift_with_the_hole_eV": {"r²SCAN": 0.18, "LAK": 0.18, "HSE06": 0.2}}, {"line": "Ga 2p of atom 27", "is": "the nearest metal to an H on metal", "neighbours": "O at 1.78, 1.80 and 1.85 Å; H at 1.78 Å; nearest metal Zn at 3.04 Å", "from_the_defect_Å": 1.78, "in_the_perfect_film": "O at 1.79, 1.80, 1.87 and 1.87 Å; nearest metal Zn at 3.11 Å", "moved_from_there_Å": 0.1, "initial-state_shift_in_r²SCAN_eV": 0.7, "of_which_the_change_from_the_perfect_film_eV": 0.81, "shift_with_the_hole_eV": {"r²SCAN": 0.49, "LAK": 0.5, "HSE06": 0.53}}, {"line": "Ga 2p of atom 22", "is": "a metal with a share of the trapped electrons", "neighbours": "O at 1.85, 1.90 and 1.91 Å; nearest metal Ga at 2.37 Å", "from_the_defect_Å": 4.1, "in_the_perfect_film": "O at 1.78, 1.81, 1.87 and 1.92 Å; nearest metal Zn at 2.84 Å", "moved_from_there_Å": 1.17, "s_electrons_gained_in_r²SCAN": 0.11, "initial-state_shift_in_r²SCAN_eV": 0.08, "of_which_the_change_from_the_perfect_film_eV": -0.29, "shift_with_the_hole_eV": {"r²SCAN": -0.28, "LAK": -0.31, "HSE06": -0.33}}, {"line": "Ga 2p of atom 23", "is": "a metal with a share of the trapped electrons", "neighbours": "O at 1.84, 1.87 and 1.93 Å; nearest metal Ga at 2.37 Å", "from_the_defect_Å": 5.21, "in_the_perfect_film": "O at 1.79, 1.79, 1.85 and 1.93 Å; nearest metal Zn at 2.84 Å", "moved_from_there_Å": 0.75, "s_electrons_gained_in_r²SCAN": 0.07, "initial-state_shift_in_r²SCAN_eV": -0.19, "of_which_the_change_from_the_perfect_film_eV": -0.22, "shift_with_the_hole_eV": {"r²SCAN": -0.54, "LAK": -0.58, "HSE06": -0.6}}], "other_atoms_within_4_Å": {"columns": "the atom (and its neighbours), its distance from the defect in Å, its initial-state shift in r²SCAN, and the change in that from the perfect film, in eV", "rows": ["Zn 38 (3 O and 1 H, was 4 O) 1.88 1.00 0.75", "Zn 43 (3 O and 1 H, was 4 O) 1.95 0.66 0.77", "Zn 32 (3 O, was 4 O) 2.61 0.84 0.81", "O 109 (GaZn2) 2.73 0.06 0.24", "O 133 (GaZn2) 2.89 -0.18 0.13", "O 78 (GaZn3) 2.93 -0.06 -0.05", "O 75 (GaZn3) 2.96 0.52 0.33", "O 130 (Ga3Zn) 3.01 1.05 0.27", "O 105 (GaZn3) 3.13 0.60 0.05", "O 84 (InZn3) 3.13 -0.11 0.20", "O 152 (Zn4) 3.16 -0.07 0.24", "O 85 (InGaZn) 3.21 -0.36 0.09", "Zn 40 (5 O) 3.28 0.02 0.10", "Zn 66 (4 O) 3.30 0.06 0.15", "O 89 (Zn4) 3.30 0.28 0.11", "Zn 50 (4 O) 3.45 0.02 0.10", "O 137 (Zn4) 3.65 -0.05 0.16", "Zn 58 (4 O) 3.68 -0.17 0.07", "Zn 62 (4 O, was 5 O) 3.89 -0.09 -0.19"]}, "initial-state_shifts_in_r²SCAN_of_the_cell's_83_O": {"mean_change_from_the_perfect_film_of_the_12_within_4_Å_eV": 0.18, "greatest_eV": {"here": 1.05, "at_the_same_sites_in_the_perfect_film": 0.78}, "number_over_+0.8_eV": {"here": 1, "at_the_same_sites_in_the_perfect_film": 0}}, "rough_addition_to_the_shifts_beside_the_defect_if_it_were_alone,_with_no_background_or_free_carriers,_as_a_point_charge_in_the_film's_calculated_static_permittivity_eV": -0.24, "mean_seconds_for_one_hole_on_16_vCPUs,_with_the_last_two_starting_from_r²SCAN's_orbitals": {"the start in PBEsol": 216, "r²SCAN": 286, "LAK": 370, "HSE06": 2502}, "run_times": ["r²SCAN ground state, with core levels and field gradients, in VASP, 2 runs (154 atoms): 357 to 454 s each on 16 vCPUs (AMD EPYC, Intel Xeon).", "single points with a core hole in r²SCAN, then LAK, then HSE06, in VASP, 4 runs (154 atoms): 2,712 to 3,662 s each on 16 vCPUs (AMD EPYC, Intel Xeon).", "LAK ground state, with core levels and field gradients, in VASP (154 atoms): 438 s on 16 vCPUs (AMD EPYC).", "HSE06 ground state, with core levels and field gradients, in VASP (154 atoms): 3,102 s on 16 vCPUs (Intel Xeon)."]}